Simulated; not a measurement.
{"material": "amorphous SiO₂/largely crystalline HfO₂ with an oxide layer of 50% Ta and 50% Tl", "family": "dipole layers between amorphous silica and largely crystalline hafnia", "design": {"dopant": "Tl", "codopant": "Ta", "share": 50}, "added_cations_1e14_per_cm2": {"Ta": 3.63, "Tl": 3.63}, "method": "Learned potentials made this structure. NEP89 quenched the two films, and PET-MAD relaxed them, and then, with every mass set to 25 u, melted the middle of the stack at 5000 K, held it at 3200 K for 4.5 ps, cooled it to 1400 K in 9 ps and then to 100 K, and relaxed it. r²SCAN at 500 eV (PAW, Γ point, dipole correction) then relaxed it for up to 12 steps, towards 0.12 eV/Å. Atoms tagged 0 stayed where the potentials put them, and those tagged 2 moved as one body. The undoped stacks' and crystalline oxides' values were calculated beforehand in the DFT code, with the same PAW files. A threshold shift is the vacuum step of a blank, which is the same stack with a layer of HfO₂, less this stack's.", "check_against_measurements": "This method missed its check: for six elements, differences between mean shifts were 0.32 V off, where 0.25 was allowed and predicting no change gives 0.44. That supports a large change's direction, and not its size. The other quantities are unchecked. No measured shift was compared for Tl.", "limits": "There is no silicon channel, gate metal or fixed charge, and the layer was put at the interface by hand. The potentials have no explicit long-range electrostatics. PET-MAD's energies favour large dipoles more than r²SCAN's do, so it probably exaggerates differences between layers. The slab's free faces can set its gap. The melt's height is fixed by an assumed volume for each oxide, which the added thickness mostly repeats.", "note": "This is one small glass. Its step scatters from glass to glass by 0.6 to 1.2 V, depending on the layer, so only the mean of many is a prediction. A state's shares are as the DFT code divides it among the atoms, and another division would give other shares.", "zero_of_the_shifts": "The blank only adds HfO₂ to HfO₂, which should shift nothing, yet its vacuum step lies 0.26 ± 0.05 V from that of the stack with no layer, for an unknown cause. So the zero of these shifts is unsure by about that much, and those from the blank were mostly more negative than the measured ones.", "threshold_shift_of_all_cells_V": {"mean": -0.627, "standard_error": 0.073, "cells": 128, "mean_from_the_stack_with_no_layer": -0.362}, "r2SCAN": {"vacuum_step_hafnia_less_silica_eV": -0.055, "slab_gap_eV": 4.078, "highest_filled_state_shares": {"Si": 0.0, "O": 0.72, "Hf": 0.02, "Ta": 0.02, "Tl": 0.23}, "lowest_empty_state_shares": {"Si": 0.01, "O": 0.32, "Hf": 0.02, "Ta": 0.22, "Tl": 0.42}, "threshold_shift_V": -1.341, "largest_force_left_eV_per_angstrom": 0.105, "dopants": {"Ta": {"effective_coordination_number": 4.4, "oxygen_bond_angstrom": 1.897, "share_of_its_oxygens_on_Si": 0.12, "share_of_its_oxygens_on_Hf": 0.56}, "Tl": {"effective_coordination_number": 3.29, "oxygen_bond_angstrom": 2.632, "share_of_its_oxygens_on_Si": 0.15, "share_of_its_oxygens_on_Hf": 0.69}}, "Si_O_Si_bridges": 47, "oxygens_on_one_Si": 2, "O_O_bonds": 0}, "structure_from_the_learned_potentials": {"cell_angstrom": [10.5, 10.5, 29.0], "elements": "Si O O Si O O O O O O O O O O Si O O O O Si O Si O Si O O O Si O O Si O Si Si O O O O O Si O O Si Si Si Si Si O O O O O O Si Si O O O Si Si Si Si O O O O O O Si Si O O O O Hf O O Hf Hf O O Hf O O O O O Hf Hf O O Hf Hf O O Hf O O O O O Hf O O O Hf Hf Hf O O Hf O O O Hf O O O O O O O O Hf O Hf Hf Hf Hf O O O O O O O O Hf Hf Hf Hf O O O O O O Ta Tl O O Ta Tl O O Tl O O O O Ta Tl Ta O", "tags": "10011111001101001000000010101101100110010001010000011001001111001111100122122122222111111222112121112121222112121222112211221121211122121222111111111111111111111111", "positions_angstrom": [[5.909, 4.975, 9.616], [6.033, 1.217, 6.114], [3.886, 8.082, 8.43], [6.322, 2.455, 11.073], [0.127, 2.194, 11.211], [9.211, 7.811, 10.326], [10.452, 0.493, 9.27], [7.298, 5.652, 10.222], [4.447, 2.524, 7.841], [1.002, 2.716, 5.078], [5.91, 0.9, 10.973], [5.419, 9.187, 10.074], [8.086, 0.843, 7.8], [1.322, 7.874, 9.435], [3.244, 1.565, 8.371], [6.092, 9.52, 7.647], [4.825, 5.304, 10.814], [9.304, 9.105, 7.849], [6.905, 5.936, 5.843], [1.547, 9.244, 5.681], [5.449, 5.414, 8.093], [9.769, 4.477, 8.31], [0.288, 3.91, 7.21], [2.596, 6.413, 5.804], [7.088, 8.989, 11.928], [10.462, 9.365, 5.402], [8.058, 10.183, 10.001], [6.982, 0.121, 6.817], [5.247, 3.072, 12.114], [6.182, 3.354, 9.711], [2.14, 1.703, 5.692], [9.216, 4.5, 11.702], [5.147, 4.693, 12.33], [4.805, 9.402, 8.618], [7.857, 9.764, 5.748], [9.211, 3.321, 9.281], [4.234, 5.208, 13.514], [8.753, 5.523, 7.62], [1.642, 5.239, 5.206], [0.962, 0.975, 10.462], [5.622, 3.816, 5.942], [9.032, 7.354, 5.786], [8.516, 5.862, 6.056], [6.647, 9.987, 10.741], [4.952, 2.414, 6.29], [0.632, 8.943, 12.452], [9.152, 8.893, 6.214], [4.192, 6.049, 5.785], [2.104, 0.169, 5.14], [2.278, 7.878, 5.099], [9.487, 4.816, 5.195], [2.4, 1.542, 9.828], [0.761, 7.448, 11.743], [5.515, 5.344, 6.457], [2.284, 7.912, 8.182], [8.382, 6.835, 12.51], [2.138, 6.531, 7.359], [2.01, 1.713, 7.328], [9.042, 10.421, 8.745], [0.173, 7.045, 10.209], [7.918, 5.491, 11.751], [9.29, 3.081, 10.902], [3.814, 0.082, 8.208], [1.738, 9.137, 7.285], [0.006, 5.59, 9.453], [1.125, 8.862, 13.982], [6.721, 4.986, 12.702], [1.21, 10.226, 11.526], [8.548, 8.259, 11.778], [0.465, 4.179, 5.62], [3.65, 2.209, 5.343], [10.377, 6.94, 16.287], [7.349, 10.091, 23.856], [2.101, 3.08, 23.873], [7.723, 8.369, 19.806], [2.102, 10.085, 23.861], [4.545, 6.577, 23.922], [2.428, 8.298, 19.73], [5.974, 3.08, 22.382], [9.789, 3.084, 23.919], [7.349, 3.088, 23.849], [0.729, 10.086, 22.39], [9.79, 6.588, 23.913], [1.084, 4.857, 18.183], [2.752, 7.822, 15.792], [8.782, 6.566, 20.0], [1.057, 1.388, 18.389], [5.071, 3.008, 18.582], [7.634, 4.848, 19.793], [2.101, 6.588, 23.872], [4.545, 3.075, 23.917], [0.731, 3.087, 22.398], [2.393, 4.744, 19.776], [3.42, 4.207, 17.853], [10.114, 4.835, 22.104], [5.016, 10.087, 18.579], [2.138, 8.333, 21.91], [1.017, 9.982, 20.186], [9.169, 8.368, 18.31], [3.524, 10.09, 20.03], [7.386, 8.335, 21.905], [10.19, 6.583, 18.471], [10.112, 8.336, 22.098], [1.003, 6.61, 20.149], [2.14, 4.838, 21.917], [8.644, 8.336, 23.487], [3.393, 1.328, 23.495], [7.697, 1.338, 19.814], [6.272, 3.11, 20.274], [7.387, 4.843, 21.901], [2.452, 1.329, 19.799], [4.544, 10.078, 23.92], [3.81, 1.343, 18.177], [9.79, 10.086, 23.913], [8.64, 1.335, 23.484], [7.384, 1.336, 21.898], [2.348, 5.249, 15.325], [9.011, 4.854, 18.177], [10.113, 1.339, 22.1], [4.858, 1.329, 22.098], [6.28, 10.02, 20.264], [8.765, 3.101, 20.001], [4.863, 4.832, 22.107], [3.393, 8.327, 23.495], [0.094, 9.988, 16.41], [5.148, 6.738, 18.466], [8.641, 4.835, 23.487], [10.278, 10.153, 18.52], [5.975, 10.081, 22.387], [0.974, 3.157, 20.228], [5.117, 6.33, 16.375], [1.21, 8.342, 18.06], [2.137, 1.34, 21.91], [4.861, 8.329, 22.104], [9.532, 9.266, 12.551], [7.351, 6.587, 23.866], [8.819, 10.143, 20.02], [0.732, 6.586, 22.395], [5.98, 6.582, 22.392], [3.396, 4.829, 23.5], [10.209, 3.063, 18.53], [6.265, 6.641, 20.225], [9.062, 1.357, 18.13], [3.575, 3.078, 20.085], [7.921, 2.357, 11.405], [5.0, 10.247, 16.503], [2.772, 2.334, 15.698], [4.505, 1.45, 15.806], [7.346, 4.638, 15.91], [3.56, 6.396, 19.748], [5.025, 1.117, 14.132], [0.956, 8.365, 15.939], [3.95, 9.89, 12.783], [0.243, 3.237, 16.463], [4.819, 7.866, 14.015], [9.453, 1.4, 15.305], [6.41, 8.356, 18.24], [5.526, 2.854, 16.463], [6.3, 1.31, 18.436], [6.159, 4.842, 18.359], [3.957, 6.574, 14.958], [6.758, 8.866, 15.354], [2.034, 3.898, 16.491], [3.896, 8.355, 18.307]]}, "structure_after_r2SCAN": {"cell_angstrom": [10.5, 10.5, 29.0], "elements": "Si O O Si O O O O O O O O O O Si O O O O Si O Si O Si O O O Si O O Si O Si Si O O O O O Si O O Si Si Si Si Si O O O O O O Si Si O O O Si Si Si Si O O O O O O Si Si O O O O Hf O O Hf Hf O O Hf O O O O O Hf Hf O O Hf Hf O O Hf O O O O O Hf O O O Hf Hf Hf O O Hf O O O Hf O O O O O O O O Hf O Hf Hf Hf Hf O O O O O O O O Hf Hf Hf Hf O O O O O O Ta Tl O O Ta Tl O O Tl O O O O Ta Tl Ta O", "tags": "10011111001101001000000010101101100110010001010000011001001111001111100122122122222111111222112121112121222112121222112211221121211122121222111111111111111111111111", "positions_angstrom": [[5.962, 4.955, 9.583], [6.033, 1.217, 6.114], [3.886, 8.082, 8.43], [6.371, 2.41, 10.983], [0.154, 2.161, 11.198], [9.227, 7.764, 10.314], [10.478, 0.513, 9.226], [7.336, 5.657, 10.18], [4.447, 2.524, 7.841], [1.002, 2.716, 5.078], [5.95, 0.87, 10.799], [5.465, 9.121, 10.05], [8.086, 0.843, 7.8], [1.296, 7.878, 9.406], [3.244, 1.565, 8.371], [6.092, 9.52, 7.647], [4.86, 5.25, 10.753], [9.304, 9.105, 7.849], [6.905, 5.936, 5.843], [1.547, 9.244, 5.681], [5.449, 5.414, 8.093], [9.769, 4.477, 8.31], [0.288, 3.91, 7.21], [2.596, 6.413, 5.804], [7.15, 8.998, 11.915], [10.462, 9.365, 5.402], [8.12, 10.141, 9.992], [6.982, 0.121, 6.817], [5.255, 2.99, 11.995], [6.28, 3.343, 9.638], [2.14, 1.703, 5.692], [9.254, 4.474, 11.658], [5.19, 4.6, 12.241], [4.805, 9.402, 8.618], [7.857, 9.764, 5.748], [9.24, 3.297, 9.261], [4.284, 5.1, 13.42], [8.753, 5.523, 7.62], [1.642, 5.239, 5.206], [0.987, 0.956, 10.435], [5.622, 3.816, 5.942], [9.032, 7.354, 5.786], [8.516, 5.862, 6.056], [6.691, 9.947, 10.697], [4.952, 2.414, 6.29], [0.714, 8.881, 12.378], [9.152, 8.893, 6.214], [4.192, 6.049, 5.785], [2.104, 0.169, 5.14], [2.278, 7.878, 5.099], [9.487, 4.816, 5.195], [2.412, 1.556, 9.817], [0.8, 7.366, 11.698], [5.515, 5.344, 6.457], [2.284, 7.912, 8.182], [8.385, 6.796, 12.485], [2.138, 6.531, 7.359], [2.01, 1.713, 7.328], [9.065, 10.431, 8.731], [0.186, 7.009, 10.186], [7.948, 5.457, 11.705], [9.321, 3.045, 10.882], [3.814, 0.082, 8.208], [1.738, 9.137, 7.285], [0.031, 5.564, 9.424], [1.317, 8.805, 13.85], [6.766, 4.871, 12.615], [1.248, 10.172, 11.436], [8.585, 8.226, 11.77], [0.465, 4.179, 5.62], [3.65, 2.209, 5.343], [10.733, 6.836, 16.143], [7.838, 9.993, 23.654], [2.59, 2.982, 23.671], [8.172, 8.278, 19.613], [2.59, 9.987, 23.659], [5.033, 6.479, 23.72], [2.887, 8.208, 19.538], [6.462, 2.982, 22.18], [10.277, 2.986, 23.717], [7.837, 2.99, 23.647], [1.217, 9.988, 22.188], [10.279, 6.489, 23.711], [1.512, 4.755, 18.019], [3.116, 7.879, 15.546], [9.24, 6.465, 19.824], [1.498, 1.296, 18.205], [5.522, 2.921, 18.364], [8.079, 4.752, 19.595], [2.589, 6.489, 23.67], [5.033, 2.977, 23.715], [1.219, 2.988, 22.196], [2.861, 4.644, 19.589], [3.841, 4.102, 17.657], [10.602, 4.737, 21.902], [5.47, 9.986, 18.368], [2.626, 8.235, 21.708], [1.494, 9.882, 19.987], [9.623, 8.279, 18.159], [3.994, 10.011, 19.818], [7.874, 8.236, 21.703], [10.624, 6.479, 18.312], [10.6, 8.238, 21.896], [1.477, 6.523, 19.951], [2.629, 4.74, 21.715], [9.132, 8.237, 23.285], [3.882, 1.23, 23.293], [8.136, 1.249, 19.616], [6.734, 3.019, 20.053], [7.876, 4.745, 21.698], [2.917, 1.24, 19.594], [5.032, 9.98, 23.718], [4.246, 1.252, 17.929], [10.279, 9.987, 23.71], [9.129, 1.237, 23.282], [7.872, 1.238, 21.696], [2.622, 5.275, 15.272], [9.443, 4.753, 17.994], [10.601, 1.24, 21.898], [5.346, 1.23, 21.896], [6.745, 9.925, 20.05], [9.224, 3.009, 19.833], [5.351, 4.733, 21.905], [3.881, 8.229, 23.293], [0.448, 9.914, 16.26], [5.588, 6.644, 18.276], [9.129, 4.737, 23.285], [10.711, 10.076, 18.365], [6.463, 9.983, 22.185], [1.454, 3.06, 20.031], [5.474, 6.274, 16.189], [1.651, 8.248, 17.862], [2.626, 1.242, 21.708], [5.349, 8.231, 21.902], [9.618, 9.19, 12.534], [7.839, 6.488, 23.664], [9.275, 10.062, 19.849], [1.22, 6.488, 22.193], [6.468, 6.483, 22.19], [3.884, 4.73, 23.298], [10.646, 2.967, 18.373], [6.73, 6.543, 20.015], [9.491, 1.272, 17.952], [4.056, 2.974, 19.881], [7.957, 2.303, 11.364], [5.442, 10.141, 16.296], [3.192, 2.298, 15.489], [4.896, 1.359, 15.635], [7.76, 4.595, 15.722], [4.023, 6.294, 19.554], [5.357, 0.986, 13.948], [1.282, 8.283, 15.811], [4.066, 9.726, 12.82], [0.632, 3.137, 16.299], [5.162, 7.692, 13.77], [9.808, 1.332, 15.188], [6.856, 8.255, 18.032], [5.968, 2.745, 16.232], [6.734, 1.219, 18.23], [6.597, 4.748, 18.137], [4.255, 6.526, 14.819], [7.128, 8.697, 15.207], [2.41, 3.822, 16.329], [4.334, 8.257, 18.107]]}, "run_times": ["melt and quench of 2 cells with the learned potential PET-MAD, 64 runs (164 atoms): 2,117 to 5,622 s each on 4 vCPUs (AMD EPYC, Intel Xeon).", "r²SCAN relaxation, 128 runs (164 atoms): 115 to 777 s each on 16 vCPUs (AMD EPYC, Intel Xeon).", "HSE06 single point, 4 runs (164 atoms): 643 to 810 s each on 16 vCPUs (AMD EPYC)."]}